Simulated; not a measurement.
{"formula": "Ni2Ir", "space_group": "Cmcm", "property": "Bader charges", "method": {"name": "r²SCAN, with Bader's analysis of the density", "program": "our DFT code", "known_error": "In our tests on over 100 crystals, our DFT code's and VASP's mean charges of an element differed by 0.01 e in the median, and by about 0.3 e at most, in perchlorates, where our DFT code's match a calculation with all the electrons."}, "notes": ["Sites are numbered by element in the order of the structure's list, and are given only where an element's atoms differ by 0.05 e or more.", "A Bader charge is not an oxidation state: in a salt it's usually smaller, and in an alloy it also counts how the atoms share the space.", "Our own script averages the atoms' charges, and gives any maximum of the density on a bond between two like atoms of a non-metal or metalloid to those atoms.", "Electrons between the atoms, as in an electride, count as an atom's unless the density has a maximum there.", "The values leave out spin–orbit coupling.", "The remaining notes are on the crystal's structure and ground state.", "r²SCAN can give a metal moments that are too large, or that the real one lacks, and can choose the wrong order."], "values": {"mean_charges_e": {"Ni": 0.2, "Ir": -0.4}, "charges_of_unlike_sites_e": {"Ni1": 0.23, "Ni2": 0.17}, "mean_basin_volumes_Å3": {"Ni": 10.0, "Ir": 15.7}}, "structure": {"cell": {"a": 3.611, "b": 10.932, "c": 3.621}, "sites": [["Ni", "4c", 0, 0.0852, 0.25], ["Ni", "4c", 0, 0.7518, 0.25], ["Ir", "4c", 0, 0.4137, 0.25]], "relaxed_in": "r²SCAN", "starting_structure": "a calculated one from the Alexandria database"}, "ground_state": {"method": "r²SCAN", "program": "our DFT code", "energy_above_hull_meV_per_atom": 47, "magnetic_order": "ferromagnetic"}, "run_times": {"this_property": ["Our DFT code, r²SCAN single point with Bader charges (6 atoms, 1,344 k-points, spin-polarised): 93 s on 4 vCPUs (AMD EPYC)."]}}